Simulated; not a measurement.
{"formula": "LaScAg", "space_group": "P4/nmm", "property": "relaxed structure and formation energy", "method": {"name": "r²SCAN", "program": "dft", "known_error": "On alloys and other crystals with few anions or none in our tests, it missed measured formation enthalpies by 0.05 eV per atom and volumes by 1.5% on average. Its competing phases and elements may have used any of our builds. Put on one zero, their energies agreed within 0.13 meV per atom in nine of ten, but about one magnetic run in fifty ended in another state."}, "notes": ["A learned potential took the relaxation's first steps, and DFT finished it. No distortion of lower symmetry was looked for, except any that an order of spins or orbitals brings, so the crystal may be unstable against one.", "The hull is built from a list of measured and predicted phases of these elements, in the same method. Most of those were relaxed by a learned potential and then loosely by DFT, which in a few left the potential's cell as it was.", "In our tests the cohesive energies of 22 transition metals missed by 0.4 eV per atom on average, and a compound carries its elements' errors in proportion.", "The states at the Fermi level are averaged over about 0.1 eV.", "The formation energy is relative to double hcp La, hcp Sc (ferromagnetic in r²SCAN, unlike the real metal; the moments lower that metal by about 40 meV per Sc atom) and fcc Ag.", "Our list of phases has no other structure of this formula, so none was compared."], "values": {"formation_energy_eV_per_atom": -0.177, "energy_above_hull_meV_per_atom": 11, "cohesive_energy_eV_per_atom": 3.79, "band_gap_eV": 0.0, "states_at_fermi_level_per_eV_per_atom": 0.94, "unenhanced_sommerfeld_coefficient_mJ_per_K2_per_mol_of_atoms": 2.2, "density_g_per_cm3": 5.94, "volume_Å3_per_atom": 27.21, "magnetic_order": "none", "dimensions_of_bonding": 3, "is_polar": false, "nearest_neighbours_Å": {"Sc–Ag": 2.82, "La–Ag": 2.95}, "neighbours": {"La": "5 Ag (1 at 2.95 and 4 at 3.59 Å), 4 Sc at 3.62 Å and 4 La at 3.79 Å", "Sc": "4 Ag at 2.82 Å, 4 Sc at 3.37 Å and 4 La at 3.62 Å [distorted cuboctahedron]", "Ag": "4 Sc at 2.82 Å and 5 La (1 at 2.95 and 4 at 3.59 Å)"}, "lowest_mixture_of_other_formulas": [{"formula": "La2Ag", "space_group": "Pnma", "share_of_atoms": 0.5, "formation_energy_eV_per_atom": -0.181, "structure_is_by_analogy": true}, {"formula": "Sc2Ag", "space_group": "Fd-3m", "share_of_atoms": 0.5, "formation_energy_eV_per_atom": -0.195, "structure_is_from": "Alexandria"}], "energy_above_that_mixture_meV_per_atom": 11}, "structure": {"origin_choice": 2, "cell": {"a": 4.772, "c": 7.167}, "sites": [["La", "2c", 0.25, 0.25, 0.379], ["Sc", "2a", 0.75, 0.25, 0], ["Ag", "2c", 0.25, 0.25, 0.7906]], "relaxed_in": "r²SCAN", "before_relaxation": {"source": "a calculated one from the Alexandria database", "space_group": "P4/nmm", "origin_choice": 2, "cell": {"a": 4.735, "c": 7.311}, "sites": [["La", "2c", 0.25, 0.25, 0.3739], ["Sc", "2a", 0.75, 0.25, 0], ["Ag", "2c", 0.25, 0.25, 0.7828]]}}, "notes_on_the_results": {"notes": ["No lower state came from starting with parallel or opposed spins."]}, "run_times": {"relaxation_and_ground_state": ["The learned potential PET-MAD, first guess at the structure, which DFT may not use (6 atoms): 13 s on 4 vCPUs (AMD EPYC).", "r²SCAN single point, 16 runs: from 7 s (6 atoms, 256 k-points, light settings) to 37 s (12 atoms, 128 k-points, spin-polarised, light settings) on 4 vCPUs (AMD EPYC), summing to 5.2 min.", "r²SCAN single point (12 atoms, 128 k-points, spin-polarised, light settings): 14 s on 16 vCPUs (AMD EPYC).", "r²SCAN relaxation (6 atoms, 256 k-points, 7 steps): 21 s on 4 vCPUs (AMD EPYC).", "r²SCAN single point with band energies (6 atoms, 256 k-points, bands at 129 k-points): 15 s on 4 vCPUs (AMD EPYC).", "Together these used 28 vCPU-minutes."]}}